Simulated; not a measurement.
{"formula": "Sc2S3", "space_group": "C2/m", "property": "point defect", "of": {"defect": "interstitial H"}, "method": {"name": "r²SCAN supercell at one k-point, searched from several starting structures in PBEsol, corrected for its size, and set against HSE06's band edges", "program": "VASP 6.6.1, with our DFT code for the band edges and the permittivity, and pydefect 0.10.1 for the correction", "known_error": "Hydrogen's levels were 0.07 eV from measured ones on average in eight semiconductors; formation energies were 0.5 eV off for Schottky and Frenkel pairs, nearly all in halides, and a like calculation of neutral oxygen vacancies was 0.8 eV off."}, "notes": ["Charges from +1 to −1 were calculated, in a supercell of 50 atoms whose images lie 10.4 Å apart. There, at one mean-value k-point, away from Γ, VASP relaxed 13 defect structures with PBEsol, and then, with r²SCAN, the best at each charge that the defect held. A relaxation stops, often at its first step in the second functional, once it is predicted to gain under 4 meV more in the first or 8 meV in the second, and that gain is counted. One that runs out of steps may have up to 50 meV left. The size correction (after Kumagai and Oba) uses a static permittivity of 20 to 22 by axis.", "The remaining notes are on the crystal's structure and ground state.", "The gap in r²SCAN is typically 20 to 30% too narrow, by our tests."], "caution": "Some of these results are doubtful; see the notes after them.", "values": {"host_band_gap_eV": 1.92, "stable_charges": [1, -1], "further_charges_may_be_stable": true, "transition_levels": [{"charges": "+1/-1", "above_valence_band_eV": 1.87, "below_conduction_band_eV": 0.05}], "formation_energy_with_fermi_level_at_valence_band_top_eV": {"+1": -0.09, "-1": 3.64}, "formation_energy_with_fermi_level_in_mid_gap_eV": 0.86, "growth_for_these_energies": {"favours_the_defect": "most", "chemical_potentials_from_elements_at_0_K_eV": {"H": -0.71}, "in_equilibrium_with": ["H₂ gas at 1000 K and 1 bar"]}}, "structure": {"cell": {"a": 6.404, "b": 11.076, "c": 6.37, "beta": 109.55}, "sites": [["Sc", "2a", 0, 0, 0], ["Sc", "2d", 0, 0.5, 0.5], ["Sc", "4g", 0, 0.3328, 0], ["S", "4i", 0.2622, 0, 0.7556], ["S", "8j", 0.2487, 0.338, 0.7595]], "relaxed_in": "r²SCAN", "starting_structure": "a calculated one from the Materials Project"}, "ground_state": {"method": "r²SCAN", "program": "our DFT code", "energy_above_hull_meV_per_atom": 0, "magnetic_order": "none"}, "notes_on_the_results": {"notes": ["Aligned by the mean electrostatic potential, HSE06's valence-band top lies 0.30 eV below r²SCAN's, and its conduction-band bottom 0.29 eV above r²SCAN's, whose gap is 1.33 eV with the supercell's settings. Unless it is said below, a deep level stays put while those edges move, so its depth changes by that edge's shift.", "The level (+1/−1) takes more than one electron at once, but there the charge 0 lies 0.03 eV higher by a hydrogen-like estimate, so near that a negative U isn't shown.", "At a charge of +1, it has 1 S at 1.38 Å. At a charge of −1, it has 3 Sc at 2.01 to 2.04 Å and 1 S at 2.37 Å.", "H₂ is taken as no richer than at 1000 K and 1 bar, and all else is at 0 K. Steam and hydrogen's other gaseous compounds are counted only as solids at 0 K, so in a crystal that hydrogen reduces easily the true formation energy is higher. With the Fermi level less than 0.09 eV above the valence-band top its energy is below zero, so it would form until it had pushed the Fermi level back.", "The level (+1/−1) lies inside r²SCAN's own conduction band, and would leave the gap if it moved with that edge to HSE06's. The level (+1/−1) lies so near the conduction-band bottom that the charge −1 may not be stable. Only its likeliest places were calculated, so a lower one may have been missed. Only the nearest neighbours are listed, so longer bonds may be left out.", "Another form of this crystal is 4 meV per atom lower, so this one may be unstable to a distortion that this supercell can't hold."]}, "run_times": {"this_property": ["Our DFT code, r²SCAN single point (10 atoms, 36 k-points): 8 s on 4 vCPUs (AMD EPYC).", "Our DFT code, HSE06 single point with band energies (10 atoms, 80 k-points, bands at 2 k-points): 86 s on 16 vCPUs (AMD EPYC).", "Our DFT code, r²SCAN single point with band energies (10 atoms, 100 k-points, bands at 4 k-points): 8 s on 4 vCPUs (AMD EPYC).", "Our DFT code, r²SCAN DFPT Γ-point phonons, permittivity and Born charges with their ground state (10 atoms, 80 k-points, further k-points of its own for the field's response): 44 s on 16 vCPUs (AMD EPYC).", "pydefect, finite-size charge corrections, 13 runs: 2 to 3 s each on 4 vCPUs (AMD EPYC), summing to 35 s.", "Its runs, timed or not, include those on the perfect crystal, and any on an element, but not those behind its hull of competing phases."]}}